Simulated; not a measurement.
{"formula": "ScRhSb2", "space_group": "P-3m1", "property": "relaxed structure and formation energy", "method": {"name": "r²SCAN", "program": "dft", "known_error": "On compounds other than oxides and halides in our tests, it missed measured formation enthalpies by 0.06 eV per atom and volumes by 1.6% on average. Its competing phases and elements may have used any of our builds. Put on one zero, their energies agreed within 0.13 meV per atom in nine of ten, but about one magnetic run in fifty ended in another state."}, "notes": ["A learned potential took the relaxation's first steps, and DFT finished it. No distortion of lower symmetry was looked for, except any that an order of spins or orbitals brings, so the crystal may be unstable against one.", "The values with spin–orbit coupling rest on a further run, with no atom moved. All the others leave it out.", "The hull is built from a list of measured and predicted phases of these elements, in the same method. Most of those were relaxed by a learned potential and then loosely by DFT, which in a few left the potential's cell as it was.", "In our tests the cohesive energies of 22 transition metals missed by 0.4 eV per atom on average, and a compound carries its elements' errors in proportion.", "The states at the Fermi level are averaged over about 0.1 eV.", "The formation energy is relative to hcp Sc (ferromagnetic in r²SCAN, unlike the real metal; the moments lower that metal by about 40 meV per Sc atom), fcc Rh and rhombohedral Sb.", "Our list of phases has no other structure of this formula, so none was compared."], "structure": {"cell": {"a": 4.196, "c": 5.825}, "sites": [["Sc", "1a", 0, 0, 0], ["Rh", "1b", 0, 0, 0.5], ["Sb", "2d", "1/3", "2/3", 0.2932]], "relaxed_in": "r²SCAN", "before_relaxation": {"source": "a calculated one from the Open Quantum Materials Database", "space_group": "P-3m1", "cell": {"a": 4.216, "c": 5.808}, "sites": [["Sc", "1a", 0, 0, 0], ["Rh", "1b", 0, 0, 0.5], ["Sb", "2d", "1/3", "2/3", 0.2916]]}}, "values": {"formation_energy_eV_per_atom": -0.798, "energy_above_hull_meV_per_atom": 65, "cohesive_energy_eV_per_atom": 4.44, "band_gap_eV": 0.0, "states_at_fermi_level_per_eV_per_atom": 0.4, "unenhanced_sommerfeld_coefficient_mJ_per_K2_per_mol_of_atoms": 0.93, "density_g_per_cm3": 7.32, "volume_Å3_per_atom": 22.21, "magnetic_order": "none", "formation_energy_with_spin_orbit_eV_per_atom": -0.795, "band_gap_with_spin_orbit_eV": 0.0, "states_at_fermi_level_with_spin_orbit_per_eV_per_atom": 0.4, "dimensions_of_bonding": 3, "is_polar": false, "nearest_neighbours_Å": {"Rh–Sb": 2.71, "Sc–Rh": 2.91}, "neighbours": {"Sc": "2 Rh at 2.91 Å and 6 Sb at 2.96 Å", "Rh": "6 Sb at 2.71 Å and 2 Sc at 2.91 Å", "Sb": "3 Rh at 2.71 Å and 3 Sc at 2.96 Å"}, "shortest_distances_of_other_pairs_Å": {"Sb–Sb": 3.42}, "lowest_mixture_of_other_formulas": [{"formula": "RhSb2", "space_group": "P2_1/c", "share_of_atoms": 0.375, "formation_energy_eV_per_atom": -0.505, "structure_is_from": "the Materials Project"}, {"formula": "ScRhSb", "space_group": "F-43m", "share_of_atoms": 0.375, "formation_energy_eV_per_atom": -1.05, "structure_is_from": "OQMD"}, {"formula": "ScSb", "space_group": "Fm-3m", "share_of_atoms": 0.25, "formation_energy_eV_per_atom": -1.121, "structure_is_from": "the Materials Project"}], "energy_above_that_mixture_meV_per_atom": 65}, "notes_on_the_results": {"notes": ["No lower state came from starting with parallel spins."]}, "run_times": {"relaxation_and_ground_state": ["The learned potential PET-MAD, first guess at the structure, which DFT may not use (4 atoms): 14 s on 4 vCPUs (AMD EPYC).", "r²SCAN single point, 4 runs (4 atoms): from 5 s (450 k-points, light settings) to 8 s (450 k-points, spin-polarised, light settings) on 4 vCPUs (AMD EPYC), summing to 28 s.", "r²SCAN relaxation (4 atoms, 525 k-points, 5 steps): 13 s on 4 vCPUs (AMD EPYC).", "r²SCAN relaxation (4 atoms, 2,916 k-points, 5 steps): 13 s on 16 vCPUs (AMD EPYC).", "r²SCAN single point with band energies (4 atoms, 700 k-points, bands at 284 k-points): 10 s on 4 vCPUs (AMD EPYC).", "r²SCAN single point with density of states (4 atoms, 1,920 k-points): 16 s on 4 vCPUs (AMD EPYC).", "r²SCAN+SOC single point with density of states (4 atoms, 1,920 k-points): 18 s on 16 vCPUs (AMD EPYC).", "Together these used 14 vCPU-minutes."]}}